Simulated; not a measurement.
{"title": "Co-reactant's ligand exchange, on hydroxylated β-Ga₂O₃(010), with 5.8 terminal OH and 5.8 bridging OH per nm²: first ZnMe₂ binds at O–H and loses Me as CH₄; and in this step H₂O replaces the grafted group's Me with OH, releasing CH₄", "sort": "co-reactant's ligand exchange", "process": "Steps of this sort occur in a co-reactant's half-cycle of atomic layer deposition. These molecules and this surface are one of many combinations that were calculated for comparison, and need not be a working process.", "equation": "O–ZnMe* + H₂O → O–Zn(OH)* + CH₄", "notation": "A star marks what is bound to the surface. The atoms before a grafted atom count the surface's hydrogens that its ligands have taken, and it may be bonded to more. Me is methyl.", "surface": "hydroxylated β-Ga₂O₃(010), with 5.8 terminal OH and 5.8 bridging OH per nm², carrying the product of O–H* + ZnMe₂ → O–ZnMe* + CH₄. Its Zn atom is bonded to one O and two OH of the face's own", "molecules": ["ZnMe₂, dimethylzinc", "H₂O, water", "CH₄, methane"], "series": [{"series": "on several surfaces: first ZnMe₂ binds at X–H and loses Me as CH₄; and in this step H₂O replaces the grafted group's Me with OH, releasing CH₄", "what_changes": "the surface", "here": "hydroxylated β-Ga₂O₃(010), with 5.8 terminal OH and 5.8 bridging OH per nm²"}, {"series": "on hydroxylated β-Ga₂O₃(010), with 5.8 terminal OH and 5.8 bridging OH per nm²: first ZnL₂ binds at O–H and loses L as HL; and in this step H₂O replaces the grafted group's L with OH, releasing HL", "what_changes": "the ligand L", "here": "Me"}], "method": {"slab": "The slab was cut from the bulk crystal, with 6 planes, of which the lowest 2 are held. Water was split on it, at places that were sought with the learned potential PET-MAD and ranked in r²SCAN+rVV10. Its back has the same ending, which is held too. The cell has r²SCAN+rVV10's own lattice constants. For this record DFT relaxed all but the 64 held atoms of the slab's 172 (Ga₄₈ZnCH₃₄O₈₈), in a periodic cell of 11.59 by 12.21 Å at 104° (1.37 nm²) that is 27.5 Å high.", "dft": "Plane-wave PAW DFT in our DFT code, with a cutoff of 540 eV (around which the plane waves fade out), the Γ point alone, Gaussian smearing of 0.01 eV and a dipole correction. Each gas is one molecule in a box, at the same cutoff. Structures were converged on r²SCAN+rVV10's own forces, to 0.03 eV/Å unless a doubt says otherwise, by our optimiser, in which a learned potential only chooses the next point. Each energy is then a single point with a search for lower electronic states, magnetic ones included. The values in HSE06-D3(BJ), rev-vdW-DF2, RPBE and ωB97M-V are such single points on r²SCAN+rVV10's structures, and not those methods' own minima or saddles. RPBE has no dispersion term, so can put a state that dispersion binds, as it does a large adsorbed molecule, far too high.", "search": "Paths were searched with the potential PET-MAD (PET-MAD-S 1.6, learned from r²SCAN without spin), with D3(BJ) added. From 4 choices of reacting atoms it relaxed 203 poses with the bonds half made, tried to climb from 22 of them to saddles, and drove the bonds from 20 other starts, and found 35 paths, repeats included. The choices were of these sorts: at the grafted Zn, with the molecule's hydrogen going straight to the Me; at the grafted Zn, with the molecule's proton passed on by an OH bonded to two Ga; at the grafted Zn, with the molecule's proton passed on by an OH bonded to one Ga; at the grafted Zn, with the molecule's proton passed on by an OH bonded to one Ga and one Zn. A second learned potential made 139 further searches for saddles and relaxed 200 poses of the adsorbed gas. The path that is given began as the second potential's proposal. 5 of the lowest paths were then tried in DFT. The record gives one that runs downhill from the gas if there is one, and otherwise the lowest, preferring those without side reactions. Each saddle has a negative curvature in DFT, and was followed down on both sides. A lower path, or another reaction altogether, may exist. Any barrier between the gas and the path's start wasn't searched for in DFT.", "zero_point_terms": "They are harmonic, from the vibrations of 13 atoms at and around the reacting bonds, with all the others held. Each is for r²SCAN+rVV10's own states, and needn't suit a method whose value is between others.", "warnings": "The optimiser's points go through the program's interface for dynamics, which can warn of a trajectory's energy whenever the search jumps to an unrelated structure. A real change of electronic state at a given structure shows against its single point, and is then listed as a doubt."}, "known_errors": ["This sort of step missed our check against measurements. Against 4 measured apparent activation energies, of silanes with silica's OH and of water with Al–CH₃, with zero-point terms added, r²SCAN+rVV10 was off by 0.27 eV on average (31% of their mean size), and too low in 2. On the same structures the error was 0.26 eV (30%) in HSE06-D3(BJ), 0.28 eV (33%) in rev-vdW-DF2, 0.48 eV (56%) in RPBE. Of 5 differences over 0.3 eV between those cases, r²SCAN+rVV10 had the right sign in 3, and was off by 0.45 eV (55%) on average. One reference was measured in supercritical CO₂, and one is our slope through two measured rates. No barrier of a metal precursor, or on a nitride, was checked. As a rough test of energies, one molecule's ligand exchanges in r²SCAN+rVV10 released this share of a whole cycle's measured heat, which includes the film's condensation: 72% for Al₂O₃.", "In 97 random steps of this kind, searched with one potential, a second search with twice the tries found a path more than 0.1 eV lower, or one with no barrier, in 16, where barriers averaged 0.9 eV. Three slower ones hadn't ended, and neither search can find a mechanism that wasn't among its routes.", "On our structures, mostly of non-metals, VASP's single points repeated 133 of r²SCAN+rVV10's barriers to 0.008 eV on average (1% of their mean size), and 159 reaction energies to 0.012 eV (1%). A finer k-mesh moved such values by under 0.01 eV on average (under 1%), and by 0.17 eV at most.", "Energies are electronic ones, extrapolated to no smearing, with no zero-point, thermal or entropy terms and no spin–orbit coupling. They hold for this slab and coverage, and the slab's size wasn't varied for this case."], "reacting_bonds": {"site_and_mechanism": "at the grafted Zn, with the molecule's hydrogen going straight to the Me", "bonds_to_form": ["H174–C169", "Zn168–O173"], "bonds_to_break": ["O173–H174", "Zn168–C169"]}, "outcome": "One saddle was found on the path.", "values": [{"quantity": "barrier", "definition": "The energy of the saddle less that of the adsorbed complex. The path itself starts 0.30 eV above the latter, and no barrier between those two was calculated.", "eV": {"r²SCAN+rVV10": 1.09, "HSE06-D3(BJ)": 1.18, "rev-vdW-DF2": 1.14, "RPBE": 1.18, "ωB97M-V": 1.21}, "agreement": "The slab's 4 methods with dispersion span 0.12 eV, or 11% of r²SCAN+rVV10's value.", "zero_point_term_to_add_eV": {"r²SCAN+rVV10": -0.14}}, {"quantity": "saddle's energy from the gas", "definition": "The energy of the saddle less that of the reactants apart. It's negative where the saddle lies below the gas's level.", "eV": {"r²SCAN+rVV10": 0.17, "HSE06-D3(BJ)": 0.41, "rev-vdW-DF2": 0.4, "RPBE": 1.09, "ωB97M-V": 0.44}, "agreement": "The slab's 4 methods with dispersion agree on the sign, and span 0.27 eV, or 159% of r²SCAN+rVV10's value. RPBE, without dispersion, has the same sign as r²SCAN+rVV10.", "zero_point_term_to_add_eV": {"r²SCAN+rVV10": 0.0}}, {"quantity": "reverse barrier", "definition": "The energy of the saddle less that of the path's end.", "eV": {"r²SCAN+rVV10": 0.52, "HSE06-D3(BJ)": 0.52, "rev-vdW-DF2": 0.54, "RPBE": 0.6, "ωB97M-V": 0.66}, "agreement": "The slab's 4 methods with dispersion span 0.14 eV, or 27% of r²SCAN+rVV10's value.", "zero_point_term_to_add_eV": {"r²SCAN+rVV10": -0.1}}, {"quantity": "adsorption energy", "definition": "The energy of the adsorbed complex less that of the reactants apart. It's negative where the gas binds, before it reacts. Only places near the reacting sites were searched.", "eV": {"r²SCAN+rVV10": -0.92, "HSE06-D3(BJ)": -0.77, "rev-vdW-DF2": -0.74, "RPBE": -0.09, "ωB97M-V": -0.77}, "agreement": "The slab's 4 methods with dispersion agree on the sign, and span 0.18 eV, or 20% of r²SCAN+rVV10's value. RPBE, without dispersion, has the same sign as r²SCAN+rVV10.", "zero_point_term_to_add_eV": {"r²SCAN+rVV10": 0.14}}, {"quantity": "reaction energy", "definition": "The energy of the products apart less that of the reactants apart. It's negative where the step releases energy. The surface after was relaxed from this path's end, and may not be in its lowest form.", "eV": {"r²SCAN+rVV10": -0.02, "HSE06-D3(BJ)": 0.17, "rev-vdW-DF2": 0.07, "RPBE": 0.28, "ωB97M-V": 0.08}, "agreement": "The slab's 4 methods with dispersion lie on both sides of zero, and span 0.19 eV.", "zero_point_term_to_add_eV": {"r²SCAN+rVV10": 0.05}}, {"quantity": "reaction energy to the lowest product found", "definition": "The same equation's energy, to the lowest product found, which DFT relaxed from a like state that this or another case had reached on the same face. This case's series take this value. In it Zn168 is bonded to O135, O173, O152 and O154; O173 is bonded to H175, Zn168 and Ga126.", "eV": {"r²SCAN+rVV10": -1.35, "HSE06-D3(BJ)": -1.19, "rev-vdW-DF2": -1.2, "RPBE": -0.95, "ωB97M-V": -1.25}, "agreement": "The slab's 4 methods with dispersion agree on the sign, and span 0.16 eV, or 12% of r²SCAN+rVV10's value. RPBE, without dispersion, has the same sign as r²SCAN+rVV10."}, {"quantity": "reaction energy before anything leaves", "definition": "The energy of the path's end less that of the reactants apart.", "eV": {"r²SCAN+rVV10": -0.34, "HSE06-D3(BJ)": -0.12, "rev-vdW-DF2": -0.14, "RPBE": 0.49, "ωB97M-V": -0.22}, "agreement": "The slab's 4 methods with dispersion agree on the sign, and span 0.22 eV, or 65% of r²SCAN+rVV10's value. RPBE, without dispersion, has the opposite sign to r²SCAN+rVV10.", "zero_point_term_to_add_eV": {"r²SCAN+rVV10": 0.09}}, {"quantity": "desorption energy of what leaves", "definition": "The energy of the products apart less that of the path's end. It includes the surface's relaxation afterwards, and no barrier to it was searched for.", "eV": {"r²SCAN+rVV10": 0.33, "HSE06-D3(BJ)": 0.28, "rev-vdW-DF2": 0.21, "RPBE": -0.21, "ωB97M-V": 0.3}, "agreement": "The slab's 4 methods with dispersion agree on the sign, and span 0.12 eV, or 36% of r²SCAN+rVV10's value. RPBE, without dispersion, has the opposite sign to r²SCAN+rVV10.", "zero_point_term_to_add_eV": {"r²SCAN+rVV10": -0.04}}], "rate_constants": {"about": "log₁₀ of rates in s⁻¹ over one saddle at one site, by harmonic transition-state theory. Each takes its method's energies, and r²SCAN+rVV10's quantum vibrations of the atoms that the zero-point terms cover, with those under 50 cm⁻¹ raised to that. The spread is that of the methods with dispersion. It isn't the whole error, since tunnelling, other paths, anharmonic motion and the other atoms' entropy are left out. None is given where a barrier is too low for the theory, or from a molecule that the method binds by under 3kT. They haven't been checked against measurements, and aren't rates of growth or etching.", "tables": [{"of": "From the gas over the saddle. It's for a free site and an ideal gas at 1 Torr, and holds while adsorbed molecules mostly desorb again. None is given where they would mostly fill the site.", "rates": [{"celsius": 100, "log10_per_second": {"r²SCAN+rVV10": -0.7, "HSE06-D3(BJ)": -3.9, "rev-vdW-DF2": -3.8, "RPBE": -13.1, "ωB97M-V": -4.3}, "spread_in_decades": 3.6}, {"celsius": 200, "log10_per_second": {"r²SCAN+rVV10": -0.3, "HSE06-D3(BJ)": -2.8, "rev-vdW-DF2": -2.8, "RPBE": -10.1, "ωB97M-V": -3.1}, "spread_in_decades": 2.8}, {"celsius": 300, "log10_per_second": {"r²SCAN+rVV10": -0.1, "HSE06-D3(BJ)": -2.1, "rev-vdW-DF2": -2.1, "RPBE": -8.1, "ωB97M-V": -2.4}, "spread_in_decades": 2.3}, {"celsius": 400, "log10_per_second": {"r²SCAN+rVV10": 0.2, "HSE06-D3(BJ)": -1.6, "rev-vdW-DF2": -1.6, "RPBE": -6.7, "ωB97M-V": -1.8}, "spread_in_decades": 2.0}]}, {"of": "From the adsorbed complex over the saddle. The molecule can desorb instead, so this doesn't rank gases by how readily they react.", "rates": [{"celsius": 100, "log10_per_second": {"r²SCAN+rVV10": -0.6, "HSE06-D3(BJ)": -1.7, "rev-vdW-DF2": -1.2, "RPBE": null, "ωB97M-V": -2.1}, "spread_in_decades": 1.5}, {"celsius": 200, "log10_per_second": {"r²SCAN+rVV10": 2.2, "HSE06-D3(BJ)": 1.3, "rev-vdW-DF2": 1.7, "RPBE": null, "ωB97M-V": 1.0}, "spread_in_decades": 1.2}, {"celsius": 300, "log10_per_second": {"r²SCAN+rVV10": 4.0, "HSE06-D3(BJ)": 3.2, "rev-vdW-DF2": 3.6, "RPBE": null, "ωB97M-V": 3.0}, "spread_in_decades": 1.0}, {"celsius": 400, "log10_per_second": {"r²SCAN+rVV10": 5.3, "HSE06-D3(BJ)": 4.6, "rev-vdW-DF2": 4.9, "RPBE": null, "ωB97M-V": 4.4}, "spread_in_decades": 0.9}]}, {"of": "Backwards from the path's end over the saddle. The molecule can desorb instead, so this doesn't rank gases by how readily they react.", "rates": [{"celsius": 100, "log10_per_second": {"r²SCAN+rVV10": 6.0, "HSE06-D3(BJ)": 5.9, "rev-vdW-DF2": 5.6, "RPBE": null, "ωB97M-V": 4.1}, "spread_in_decades": 1.9}, {"celsius": 200, "log10_per_second": {"r²SCAN+rVV10": 7.2, "HSE06-D3(BJ)": 7.1, "rev-vdW-DF2": 6.8, "RPBE": null, "ωB97M-V": 5.6}, "spread_in_decades": 1.6}, {"celsius": 300, "log10_per_second": {"r²SCAN+rVV10": 7.9, "HSE06-D3(BJ)": 7.8, "rev-vdW-DF2": 7.6, "RPBE": null, "ωB97M-V": 6.6}, "spread_in_decades": 1.3}, {"celsius": 400, "log10_per_second": {"r²SCAN+rVV10": 8.4, "HSE06-D3(BJ)": 8.3, "rev-vdW-DF2": null, "RPBE": null, "ωB97M-V": 7.3}}]}]}, "states": {"about": "All of these are r²SCAN+rVV10's, unless a key names another method. An atom's number is its place in the cell, and a bonded neighbour is any atom within about 1.3 times the sum of the covalent radii, which at a saddle can be a mere contact. Energies count from the surface before the step, with any arriving gas far away. An imaginary wavenumber is from DFT's curvature along a direction that the optimiser's model gave, so its size is a lower limit. Stiff vibrations are the harmonic ones above 1300 cm⁻¹, of the atoms around the reacting bonds alone. A slab's gap and edges are those of the whole thin slab at its k-points, surface states and underside included, so they aren't the material's own. Where a molecule has no bound empty level, its LUMO is a state of its box. The dipole is the whole cell's, and is positive where its positive end is on top.", "in_order": [{"state": "the surface before the step", "is": "a minimum", "lengths_Å": {"Zn168–C169": 1.94}, "stiff_vibrations_per_cm": [1456, 1459, 2993, 3066, 3097, 3827, 3830], "bonded_neighbours_Å": {"Zn168": "C169 1.94, O135 1.95, O152 2.07, O154 2.18", "C169": "H170 1.09, H172 1.09, H171 1.10, Zn168 1.94"}, "bader_charges_e": {"Zn168": 1.11, "C169": -0.35}, "gap_eV": {"r²SCAN+rVV10": 2.75, "HSE06-D3(BJ)": 3.74}, "band_edges_from_the_vacuum_eV": {"r²SCAN+rVV10": {"highest_filled": -6.26, "lowest_empty": -3.51}, "HSE06-D3(BJ)": {"highest_filled": -6.9, "lowest_empty": -3.16}}, "dipole_e_Å": -0.08}, {"state": "the arriving gas", "is": "a molecule of H₂O", "lengths_Å": {"O173–H174": 0.96}, "stiff_vibrations_per_cm": [1642, 3811, 3913], "bonded_neighbours_Å": {"O173": "H174 0.96, H175 0.96", "H174": "O173 0.96"}, "bader_charges_e": {"O173": -1.13, "H174": 0.57}, "homo_lumo_gap_eV": {"r²SCAN+rVV10": 7.22, "HSE06-D3(BJ)": 7.97}}, {"state": "the adsorbed complex", "is": "a minimum off the path, the lowest that was found with the gas whole, which may lie at another site", "energy_eV": -0.92, "lengths_Å": {"O173–H174": 0.97, "O173–Ga127": 2.15, "H175–O140": 1.73}, "bonded_neighbours_Å": {"Ga127": "O129 1.91, O135 1.94, O107 1.95, O154 1.95, O112 2.06, O173 2.15", "O140": "H151 1.01, Ga143 1.89, Ga120 2.02", "O173": "H174 0.97, H175 0.98, Ga127 2.15", "H174": "O173 0.97", "H175": "O173 0.98"}, "bader_charges_e": {"Ga127": 2.03, "O140": -1.3, "O173": -1.24, "H174": 0.62, "H175": 0.64, "sum over the atoms from the gas": 0.02}, "gap_eV": {"r²SCAN+rVV10": 2.89, "HSE06-D3(BJ)": 3.86}, "dipole_e_Å": -0.07, "other_bonds_since_the_reactants": "Ga127–O173 formed"}, {"state": "the path's start", "is": "a minimum", "energy_eV": -0.62, "lengths_Å": {"H174–C169": 2.26, "Zn168–O173": 3.05, "O173–H174": 0.97, "Zn168–C169": 1.96}, "other_bonds_since_the_reactants": "Ga127–O173 formed"}, {"state": "the saddle", "is": "a saddle", "energy_eV": 0.17, "lengths_Å": {"H174–C169": 1.32, "Zn168–O173": 2.79, "O173–H174": 1.37, "Zn168–C169": 2.12}, "angles_deg": {"O173–H174–C169": 169, "Zn168–C169–H174": 65, "H174–O173–Zn168": 40, "C169–Zn168–O173": 64}, "imaginary_wavenumber_per_cm": 950, "bonded_neighbours_Å": {"Zn168": "O135 1.91, O152 1.95, O154 2.03, C169 2.12", "C169": "H170 1.09, H172 1.09, H171 1.10, H174 1.32, Zn168 2.12", "O173": "H175 0.96, Ga127 1.98", "H174": "C169 1.32"}, "bader_charges_e": {"Zn168": 1.29, "C169": -0.42, "O173": -1.2, "H174": 0.41}, "gap_eV": {"r²SCAN+rVV10": 3.38, "HSE06-D3(BJ)": 4.59}, "dipole_e_Å": 0.39, "other_bonds_since_the_reactants": "Ga127–O173 formed"}, {"state": "the path's end", "is": "a minimum", "energy_eV": -0.34, "lengths_Å": {"H174–C169": 1.09, "Zn168–O173": 2.0, "O173–H174": 2.61, "Zn168–C169": 2.86}, "bonded_neighbours_Å": {"Zn168": "O135 1.91, O152 1.96, O173 2.00, O154 2.08", "C169": "H172 1.09, H171 1.09, H174 1.09, H170 1.09", "O173": "H175 0.96, Zn168 2.00, Ga127 2.09", "H174": "C169 1.09"}, "bader_charges_e": {"Zn168": 1.35, "C169": -0.05, "O173": -1.21, "H174": 0.04}, "gap_eV": {"r²SCAN+rVV10": 3.3, "HSE06-D3(BJ)": 4.53}, "dipole_e_Å": 0.42, "other_bonds_since_the_reactants": "Ga127–O173 formed"}, {"state": "the surface after the step", "is": "a minimum", "lengths_Å": {"Zn168–O173": 1.96}, "stiff_vibrations_per_cm": [3806, 3824, 3843], "bonded_neighbours_Å": {"Zn168": "O135 1.91, O152 1.95, O173 1.96, O154 2.07", "O173": "H175 0.96, Zn168 1.96, Ga127 2.13"}, "bader_charges_e": {"Zn168": 1.34, "O173": -1.2}, "gap_eV": {"r²SCAN+rVV10": 3.27, "HSE06-D3(BJ)": 4.49}, "band_edges_from_the_vacuum_eV": {"r²SCAN+rVV10": {"highest_filled": -6.28, "lowest_empty": -3.0}, "HSE06-D3(BJ)": {"highest_filled": -7.1, "lowest_empty": -2.62}}, "dipole_e_Å": 0.36, "other_bonds_since_the_reactants": "Ga127–O173 formed"}, {"state": "the leaving gas", "is": "a molecule of CH₄", "lengths_Å": {"H174–C169": 1.09}, "bonded_neighbours_Å": {"C169": "H174 1.09, H170 1.09, H172 1.09, H171 1.09", "H174": "C169 1.09"}, "bader_charges_e": {"C169": 0.02, "H174": -0.01}, "homo_lumo_gap_eV": {"r²SCAN+rVV10": 9.74, "HSE06-D3(BJ)": 10.18}}]}, "structures": {"about": "Positions in Å of the reacting groups and the atoms that hold them, with the vacuum along +z. The slab is periodic in its plane, so two bonded atoms may be printed a cell apart. The minima and saddles are r²SCAN+rVV10's.", "the path's start": "Ga127 5.62 7.78 15.60; O135 5.85 5.91 15.66; O152 3.91 4.20 17.22; O154 4.41 7.37 17.09; Zn168 5.43 5.47 17.52; C169 6.67 5.35 19.03; H170 6.44 6.05 19.84; H171 6.61 4.35 19.46; H172 7.72 5.50 18.76; O173 7.18 7.95 17.20; H174 7.09 7.23 17.85; H175 6.93 8.76 17.65", "the saddle": "Ga127 5.71 7.80 15.66; O135 5.82 5.89 15.64; O152 3.91 4.19 17.26; O154 4.27 7.35 17.08; Zn168 5.24 5.60 17.43; C169 6.77 5.73 18.89; H170 6.44 6.15 19.84; H171 6.52 4.65 18.91; H172 7.86 5.73 18.86; O173 6.99 7.77 17.17; H174 6.77 6.70 17.99; H175 6.90 8.60 17.65", "the path's end": "Ga127 5.64 7.82 15.63; O135 5.73 5.93 15.53; O152 4.10 4.31 17.26; O154 4.06 7.45 16.94; Zn168 5.31 5.85 17.39; C169 7.26 4.12 18.56; H170 6.38 4.26 19.20; H171 7.00 3.51 17.70; H172 8.01 3.60 19.16; O173 6.64 7.34 17.40; H174 7.65 5.09 18.24; H175 6.52 8.04 18.06"}, "run_times": ["search for the lowest product with the learned potential PET-MAD and D3(BJ), 2 runs (175 to 177 atoms): 634 to 813 s each on 16 vCPUs (AMD EPYC).", "first guesses at the step's saddles with the learned potential PET-MAD and D3(BJ), 2 runs (175 to 177 atoms): 607 to 844 s each on 16 vCPUs (AMD EPYC).", "relaxations with a learned potential, and not DFT, 3 runs (170 to 175 atoms): 41 to 59 s each on one shared H100.", "checks of the proposed structures with the learned potential PET-MAD and D3(BJ), 3 runs (175 to 177 atoms): 83 to 306 s each on 8 vCPUs (AMD EPYC, Intel Xeon).", "r²SCAN+rVV10 relaxation in our DFT code, with the learned potential PET-MAD choosing the steps, 17 runs (168 to 175 atoms): 39 to 305 s each on 16 vCPUs (AMD EPYC, Intel Xeon).", "r²SCAN+rVV10 single point in our DFT code, with a search for lower electronic states, 20 runs (168 to 175 atoms): 55 to 262 s each on 16 vCPUs (AMD EPYC, Intel Xeon, Intel Xeon Platinum 8124M).", "r²SCAN+rVV10 relaxation of a molecule in our DFT code, with the learned potential PET-MAD choosing the steps, 4 runs (3 to 9 atoms): 12 to 17 s each on 8 vCPUs (AMD EPYC).", "r²SCAN+rVV10 single point of a molecule in our DFT code, with a search for lower electronic states, 4 runs (3 to 9 atoms): 15 to 23 s each on 8 vCPUs (AMD EPYC).", "relaxations with the learned potential PET-MAD and D3(BJ), 2 runs (170 to 172 atoms): 138 to 188 s each on 16 vCPUs (Intel Xeon).", "search for the step's paths with the learned potential PET-MAD and D3(BJ) (175 atoms): 9,584 s on 16 vCPUs (AMD EPYC).", "searches for saddles and their ends with a learned potential, and not DFT, 3 runs (175 atoms): 18 to 518 s each on one shared H100.", "turning groups about their bonds, with no energies: 3 s on 4 vCPUs (Intel Xeon).", "r²SCAN+rVV10 search for saddles and their ends in our DFT code, with the learned potential PET-MAD choosing the steps (175 atoms): 1,636 s on 16 vCPUs (Intel Xeon).", "rev-vdW-DF2 single point in our DFT code, with a search for lower electronic states, 2 runs (170 to 172 atoms): 55 to 82 s each on 16 vCPUs (AMD EPYC, Intel Xeon).", "RPBE single point in our DFT code, with a search for lower electronic states, 2 runs (170 to 172 atoms): 37 to 70 s each on 16 vCPUs (AMD EPYC).", "HSE06-D3(BJ) single point in our DFT code, with a search for lower electronic states, 2 runs (170 to 172 atoms): 16 to 20 s each on one H100.", "ωB97M-V single point in our DFT code, with a search for lower electronic states, 2 runs (170 to 172 atoms): 34 to 36 s each on one H100.", "rev-vdW-DF2 single point of a molecule in our DFT code, with a search for lower electronic states, 2 runs (3 to 5 atoms): 10 to 11 s each on 8 vCPUs (AMD EPYC).", "RPBE single point of a molecule in our DFT code, with a search for lower electronic states, 2 runs (3 to 5 atoms): 6 to 9 s each on 8 vCPUs (AMD EPYC).", "HSE06-D3(BJ) single point of a molecule in our DFT code, with a search for lower electronic states, 2 runs (3 to 5 atoms): 12 to 15 s each on 8 vCPUs (AMD EPYC).", "ωB97M-V single point of a molecule in our DFT code, with a search for lower electronic states, 2 runs (3 to 5 atoms): 34 to 40 s each on 8 vCPUs (AMD EPYC).", "rev-vdW-DF2 single points on 4 structures in our DFT code, with a search for lower electronic states (175 atoms): 229 s on 16 vCPUs (AMD EPYC).", "RPBE single points on 4 structures in our DFT code, with a search for lower electronic states (175 atoms): 360 s on 16 vCPUs (Intel Xeon).", "HSE06-D3(BJ) single points on 4 structures in our DFT code, with a search for lower electronic states (175 atoms): 82 s on one H100.", "ωB97M-V single points on 4 structures in our DFT code, with a search for lower electronic states (175 atoms): 145 s on one H100.", "r²SCAN+rVV10 force constants by finite differences in our DFT code, 5 runs (170 to 175 atoms): 407 to 1,831 s each on 16 vCPUs (AMD EPYC, Intel Xeon).", "r²SCAN+rVV10 force constants by finite differences in our DFT code, 2 runs (3 to 5 atoms): 35 to 64 s each on 8 vCPUs (AMD EPYC)."]}